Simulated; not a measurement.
{"formula": "La2SbS5Br", "space_group": "Pnma", "property": "effective masses", "method": {"name": "r²SCAN without spin–orbit coupling or phonons, as the bare bands' conductivity masses, averaged over each edge's carriers at 300 K", "program": "The DFT code and BoltzTraP2 26.3.1", "known_error": "In our tests against HSE06 with spin–orbit coupling, r²SCAN's mean masses were 8% off for the electrons of 12 semiconductors and 13% off for the holes of nine, which were mostly too light."}, "notes": ["A carrier's mass is the harmonic mean over directions.", "The distance to the next band is the least at one k-point, among the states within 0.1 eV of the edge.", "Spin–orbit coupling on its heavy atoms can change the masses markedly.", "Spin–orbit coupling splits a degenerate valence top, and can make the holes' density-of-states mass lighter.", "Coordinates of k are in the reciprocal axes of the conventional cell.", "The remaining notes are on the crystal's structure and ground state.", "The gap in r²SCAN is typically 20 to 30% too narrow, by our tests."], "structure": {"cell": {"a": 9.002, "b": 5.473, "c": 18.072}, "sites": [["La", "4c", 0.1588, 0.25, 0.2003], ["La", "4c", 0.226, 0.25, 0.469], ["Sb", "4c", 0.0144, 0.25, 0.6674], ["S", "4c", 0.28, 0.25, 0.6413], ["S", "4c", 0.4269, 0.25, 0.9578], ["S", "4c", 0.4841, 0.25, 0.1556], ["S", "8d", 0.1513, 0.56, 0.827], ["Br", "4c", 0.0988, 0.25, 0.0285]], "relaxed_in": "r²SCAN", "starting_structure": "a calculated one from the Materials Project"}, "values": {"electron_mass_mₑ": 0.27, "electron_masses_by_direction_mₑ": {"along b": 0.092, "along a": 4.6, "along c": 32}, "electron_density_of_states_mass_mₑ": 2.0, "effective_density_of_conduction_states_at_300_K_per_cm3": 7.1e+19, "conduction_bottom_at": "near k = (0, 0.49, 0)", "distance_to_the_next_conduction_band_eV": 0.0, "hole_mass_mₑ": 1.7, "hole_masses_by_direction_mₑ": {"along b": 0.64, "along a": 7.7, "along c": 9.9}, "hole_density_of_states_mass_mₑ": 5.9, "effective_density_of_valence_states_at_300_K_per_cm3": 3.6e+20, "valence_top_at": "zone-boundary point k = (0, 0.5, 0.5)", "distance_to_the_next_valence_band_eV": 0.0}, "ground_state": {"method": "r²SCAN", "program": "dft", "energy_above_hull_meV_per_atom": 0, "magnetic_order": "none"}, "notes_on_the_results": {"notes": ["The conduction band comes within 0.02 eV of its bottom at the zone-boundary point k = (0, 0.5, 0.5) too.", "Two bands meet at the valence top, to within 5 meV."]}, "run_times": {"this_property": ["r²SCAN single point with band energies, 6 runs (36 atoms, 12 k-points): from 18 s (bands at 22 k-points) to 2.2 min (bands at 320 k-points) on 16 vCPUs (AMD EPYC), summing to 8.4 min.", "r²SCAN single point with band energies (36 atoms, 12 k-points, bands at 2 k-points): 24 s on 4 vCPUs (AMD EPYC).", "BoltzTraP2, band interpolation and Boltzmann transport (36 atoms, 14 bands, 599 irreducible k-points): 11 s on 4 vCPUs (AMD EPYC).", "Together these used 2.3 vCPU-hours."]}}